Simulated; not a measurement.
{"formula": "Mo2Rh9Cu", "space_group": "P4/mmm", "property": "relaxed structure and formation energy", "method": {"name": "r²SCAN", "program": "dft", "known_error": "On alloys and other crystals with few anions or none in our tests, it missed measured formation enthalpies by 0.05 eV per atom and volumes by 1.5% on average. Its competing phases and elements may have used any of our builds. Put on one zero, their energies agreed within 0.13 meV per atom in nine of ten, but about one magnetic run in fifty ended in another state."}, "notes": ["A learned potential took the relaxation's first steps, and DFT finished it. No distortion of lower symmetry was looked for, except any that an order of spins or orbitals brings, so the crystal may be unstable against one.", "The hull is built from a list of measured and predicted phases of these elements, in the same method. Most of those were relaxed by a learned potential and then loosely by DFT, which in a few left the potential's cell as it was.", "In our tests the cohesive energies of 22 transition metals missed by 0.4 eV per atom on average, and a compound carries its elements' errors in proportion.", "The states at the Fermi level are averaged over about 0.1 eV.", "A label such as Rh1 counts that element's sites, in the structure's order.", "The formation energy is relative to bcc Mo, fcc Rh and fcc Cu.", "Our list of phases has no other structure of this formula, so none was compared."], "values": {"formation_energy_eV_per_atom": -0.166, "energy_above_hull_meV_per_atom": 18, "cohesive_energy_eV_per_atom": 5.51, "band_gap_eV": 0.0, "states_at_fermi_level_per_eV_per_atom": 0.66, "unenhanced_sommerfeld_coefficient_mJ_per_K2_per_mol_of_atoms": 1.54, "density_g_per_cm3": 11.84, "volume_Å3_per_atom": 13.81, "magnetic_order": "none", "dimensions_of_bonding": 3, "is_polar": false, "nearest_neighbours_Å": {"Mo–Rh": 2.61, "Rh–Rh": 2.68, "Rh–Cu": 2.7}, "neighbours": {"Mo": "12 Rh (4 at 2.61, 4 at 2.70 and 4 at 2.76 Å) [cuboctahedron]", "Rh1": "4 Cu at 2.70 Å and 8 Rh at 2.70 Å [cuboctahedron]", "Rh2": "8 Rh (4 at 2.68 and 4 at 2.70 Å) and 4 Mo at 2.76 Å [cuboctahedron]", "Rh3": "8 Rh (4 at 2.68 and 4 at 2.69 Å) and 4 Mo at 2.70 Å [cuboctahedron]", "Rh4": "2 Mo at 2.61 Å, 8 Rh (2 at 2.69 and 6 at 2.70 Å) and 2 Cu at 2.70 Å [cuboctahedron]", "Cu": "12 Rh at 2.70 Å [cuboctahedron]"}, "shortest_distances_of_other_pairs_Å": {"Mo–Cu": 3.7, "Mo–Mo": 3.82, "Cu–Cu": 3.82}, "lowest_mixture_of_other_formulas": [{"formula": "MoRh3", "space_group": "P6_3/mmc", "share_of_atoms": 0.467, "formation_energy_eV_per_atom": -0.262, "structure_is_from": "the Materials Project"}, {"formula": "MoRh8", "space_group": "I4/mmm", "share_of_atoms": 0.45, "formation_energy_eV_per_atom": -0.137, "structure_is_from": "OQMD"}, {"formula": "Cu", "share_of_atoms": 0.083}], "energy_above_that_mixture_meV_per_atom": 18}, "structure": {"cell": {"a": 3.816, "c": 11.381}, "sites": [["Mo", "2g", 0, 0, 0.3251], ["Rh", "1c", 0.5, 0.5, 0], ["Rh", "2e", 0, 0.5, 0.5], ["Rh", "2h", 0.5, 0.5, 0.3345], ["Rh", "4i", 0, 0.5, 0.1682], ["Cu", "1a", 0, 0, 0]], "relaxed_in": "r²SCAN", "before_relaxation": {"source": "a calculated one from the Alexandria database", "space_group": "P4/mmm", "cell": {"a": 3.851, "c": 11.567}, "sites": [["Mo", "2g", 0, 0, 0.3257], ["Rh", "1c", 0.5, 0.5, 0], ["Rh", "2e", 0, 0.5, 0.5], ["Rh", "2h", 0.5, 0.5, 0.3351], ["Rh", "4i", 0, 0.5, 0.1686], ["Cu", "1a", 0, 0, 0]]}}, "notes_on_the_results": {"notes": ["No lower state came from starting with parallel or opposed spins."]}, "run_times": {"relaxation_and_ground_state": ["The learned potential PET-MAD, first guess at the structure, which DFT may not use (12 atoms): 10 s on 4 vCPUs (AMD EPYC).", "r²SCAN single point, 9 runs (12 atoms): from 14 s (196 k-points, light settings) to 35 s (486 k-points) on 4 vCPUs (Intel Xeon), summing to 3.5 min.", "r²SCAN single point, 3 runs (24 atoms, spin-polarised, light settings): from 16 s (100 k-points) to 23 s (128 k-points) on 16 vCPUs (Intel Xeon), summing to 62 s.", "r²SCAN relaxation (12 atoms, 256 k-points, 5 steps): 12 s on 16 vCPUs (Intel Xeon).", "r²SCAN single point with band energies (12 atoms, 256 k-points, bands at 126 k-points): 20 s on 16 vCPUs (Intel Xeon).", "Together these used 40 vCPU-minutes."]}}